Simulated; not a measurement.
{"formula": "Ba2Cu4Zn5", "space_group": "C2/m", "property": "orbital make-up of the electronic states", "method": {"name": "r²SCAN, with Löwdin's projections of the states", "program": "our DFT code", "known_error": "In our tests on 61 crystals, our DFT code and VASP agreed within 0.05 eV on a centre and 1 point on a share nine times in ten, but another choice of orbitals often changes a share by 10 to 60% of itself, and typically moves a centre by 0.1 eV, or by 0.3 for an early metal's d and 0.7 for a metal's p."}, "notes": ["Our DFT code projects the states on free atoms' orbitals, made orthogonal by Löwdin's method, and our own script averages over energy, so counts and shares are approximate.", "A shell's centre is the mean energy of the middle 80% of its filled states, over all its element's atoms, and its marks are the means around their 10% and 90% points. Its count includes its share of the bonds, so a formally empty shell has one too.", "In our tests against measurement (in arXiv:1505.05245 and arXiv:2007.11150), r²SCAN put the d states of Zn and Cd 1.6 to 3.2 eV too high.", "Energies are from the Fermi level, and states are counted down to −12 eV, or −17 for Ba 5p and Zn 3d. A shell may have gaps between its marks, so its centre is a mean and needn't be a level. Weight in a distant band can pull a mark far out, and the centre too.", "Densities of states are of both spins, and are converged to about 5%, except beside narrow peaks and in dips. Those at the Fermi level are averaged over about 0.1 eV, so beside a steep edge they take in its tail.", "The empty d shell of Ba is projected on for the shares, and not for the counts.", "The d shell of Ba is wide enough to take in part of the neighbours' states, so its weight at the Fermi level can be too high.", "These states are calculated without spin–orbit coupling, which would split Ba 5p."], "caution": "Some of these results are doubtful; see the notes after them.", "values": {"filled_shells": {"Ba 5p": {"electrons_per_atom": 6.0, "centre_eV": -13.72, "lower_mark_eV": -14.0, "upper_mark_eV": -13.4}, "Cu 3d": {"electrons_per_atom": 9.8, "centre_eV": -3.18, "lower_mark_eV": -4.1, "upper_mark_eV": -2.4}, "Zn 3d": {"electrons_per_atom": 10.0, "centre_eV": -7.47, "lower_mark_eV": -7.9, "upper_mark_eV": -7.1}}, "states_at_the_fermi_level_per_eV_per_atom": 0.43, "mean_states_per_eV_per_atom_in_ranges_from_the_fermi_level": {"−1.5 to 0 eV": 0.37, "−0.3 to 0 eV": 0.44, "0 to 0.3 eV": 0.47, "0 to 1.5 eV": 0.44}, "shares_at_the_fermi_level_percent": {"Ba 5d": 36, "Cu 3d": 7, "Zn 3d": 1, "the rest": 57}, "states_at_the_fermi_level_per_eV_per_atom_of_its_element": {"Ba 5d": 0.85, "Cu 3d": 0.08, "Zn 3d": 0.006}}, "structure": {"cell": {"a": 12.959, "b": 5.499, "c": 7.862, "beta": 127.29}, "sites": [["Ba", "4i", 0.27, 0, 0.6944], ["Cu", "4i", 0.2249, 0, 0.0661], ["Cu", "4i", 0.394, 0, 0.4446], ["Zn", "2a", 0, 0, 0], ["Zn", "8j", 0.0529, 0.2537, 0.7699]], "relaxed_in": "r²SCAN", "starting_structure": "a calculated one from the Alexandria database"}, "ground_state": {"method": "r²SCAN", "program": "our DFT code", "energy_above_hull_meV_per_atom": 91, "magnetic_order": "none"}, "notes_on_the_results": {"notes": ["Within 1.5 eV of the Fermi level the density of states, per eV and atom and averaged over about 0.1 eV, is highest (0.54) at +0.30 eV. Within 1.5 eV of the Fermi level it is lowest (0.25) at −1.45 eV.", "The rest of the states lies in shells that aren't named, such as most elements' outer s, or in no orbital, as between the atoms. At the Fermi level it is so large that the named shells are a poor description. Most metals' empty p shells aren't projected on, so their neighbours' counts and shares take in part of that weight."]}, "run_times": {"this_property": ["Our DFT code, r²SCAN single point with density of states, 2 runs (11 atoms, 8×8×8 k-mesh, 15×15×15 k-mesh for the density of states): 2.9 to 3.5 min each on 16 vCPUs (Intel Xeon).", "Of these, the runs added for the analysis of the shells (methods run: r²SCAN) used 55 vCPU-minutes.", "Of these, the runs added for the analysis of the Fermi level (methods run: r²SCAN) used 46 vCPU-minutes.", "A calculation may also rest on runs that weren't added for it."]}}